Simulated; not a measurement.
{"material": "ZrO2 with Y on 6.25% of the cation sites, Ge on 3.12% of the cation sites and compensating vacancies on 1.56% of the O sites, stress-free", "wanted": "its permittivity, stiffness and piezoelectric constants", "series": ["Fluorite oxides with 2 Y on cation sites, 1 Ge on cation sites and 1 anion vacancy, in a cell of 32 formula units, stress-free: the host changes", "ZrO2 with 2 X on cation sites, 1 Ge on cation sites and 1 anion vacancy, in a cell of 32 formula units, stress-free: the element X changes", "ZrO2 with 2 Y on cation sites, 1 X on cation sites and 1 anion vacancy, in a cell of 32 formula units, stress-free: the element X changes", "ZrO2 with 2n Y on cation sites, n Ge on cation sites and n anion vacancies, in a cell of 32 formula units, stress-free: the number n changes"], "method": "Plane-wave PAW DFT in our DFT code, at 0 K, in a neutral periodic cell of 32 formula units, Zr29Y2GeO63, with a smooth cutoff centred at 570 eV (510 in HSE06). Structures were searched with the learned potential PET-MAD, and relaxed on the forces of r²SCAN+rVV10. The cations are in one fixed quasi-random arrangement. Vacancies and guest anions are on the lowest sites that a search of each stress-free phase found. The search for the tetragonal phase leans against forms in which Hf and Zr lose their eighth bond, so such a form can lie lower. The cell's edges are relaxed and its angles held, but for the monoclinic one. Values in r²SCAN, PBEsol, LDA and HSE06 are each relaxed again in that functional, on its own lattice. Gaps are between the last filled and the first empty level on four k-points that include Γ, after a search for lower electronic states. Optical permittivities and Born charges are by perturbation theory, on k-points that our DFT code refines. The ions' harmonic response, the stiffness and the Berry phases are by finite differences on the k-point (¼, ¼, ¼), and in HSE06 on those four points.", "definitions": "Permittivities are relative and at fixed strain, stiffnesses are at fixed field, and piezoelectric constants are the proper ones. All are those of one domain, with no part from moving walls, hopping defects or a change of phase. Axes 1, 2 and 3 are x, y and z, which lie along or near each cell's a, b and c. In the polar phase a is the long axis, and c points along the polarisation as counted from the fluorite structure. The tetragonal phase has a cell like the fluorite's, and its fourfold axis is that of its largest shift, which is usually a. d33f is along c, with the plane across it clamped. A mean is a third of the trace. The effective polar frequency is that at which one vibration with all the Born charges' strength would give the ions' part of the permittivity. The shifts are means along axis 3, for a field or a strain along it, and linearity is tested only there. Coordinations are Hoppe's effective ones.", "known_errors": ["Mean errors of r²SCAN+rVV10 against measurements at room temperature, with marks that were set beforehand: monoclinic and polar fluorites' static permittivity, 17% on 4 values (mark 25%); bulk yttria-stabilised zirconia's static permittivity, 21% on 4 values (mark 20%) and 44% on 1 change with doping, which misses; doped tetragonal and cubic films' static permittivity, 41% on 6 values (mark 25%), which misses; yttria-stabilised zirconia's optical permittivity, 9% on 1 value (mark 10%).", "For HfO2 and its alloys alone, the sizes were off by these amounts: static permittivity −31 to +145% (8 values).", "For ZrO2 and its alloys alone, the sizes were off by these amounts: static permittivity −11 to +27% (6 values); optical permittivity +9% (1 value).", "Laboratories differ by up to about half on these permittivities. Stiffnesses, piezoelectric constants, strained films and uncompensated vacancies weren't checked against measurements.", "Against denser k-meshes, in one or two doped cells, the semilocal permittivities, stiffnesses and e33 moved by 0.2% at most, and the shears' e by under 2%, but the one k-point splits tetragonal HfO2's two equal principal values by up to 6%.", "In 16 polar cells VASP, along our DFT code's patterns of shifts, differed on average by 2.9% in the ions' part of ε33, 3.7% in e33 and 0.6% in C33.", "In 3 doped hafnias, the standard deviation between two or three quasi-random arrangements was 0 to 2% in the monoclinic phase's mean static permittivity, 1 to 5% in the polar one's, 18 to 39% in the tetragonal one's and 7 to 43% in e33.", "In 5 doped zirconias, the standard deviation between two or three quasi-random arrangements was 0 to 1% in the monoclinic phase's mean static permittivity, 1 to 10% in the polar one's, 2 to 7% in the tetragonal one's and 3 to 32% in e33."], "doubts": ["Some of these results are doubtful; see the notes after them."], "phases": {"polar orthorhombic (Pca2₁)": {"mean_static_permittivity": {"r²SCAN+rVV10": 26.6, "r²SCAN": 27.2, "PBEsol": 28.2, "LDA": 27.3, "HSE06": 26.0}, "static_permittivity_11_22_33": {"r²SCAN+rVV10": [21.3, 27.1, 31.4], "r²SCAN": [21.7, 28.0, 31.8], "PBEsol": [22.7, 29.0, 32.8], "LDA": [21.8, 27.5, 32.6], "HSE06": [21.0, 26.7, 30.3]}, "mean_optical_permittivity": {"r²SCAN+rVV10": 4.94, "r²SCAN": 4.91, "PBEsol": 5.39, "LDA": 5.37, "HSE06": 4.57}, "e33_C_per_m2": {"r²SCAN+rVV10": -1.17, "r²SCAN": -0.89, "PBEsol": -1.2, "LDA": -1.63, "HSE06": -0.74}, "e31_C_per_m2": {"r²SCAN+rVV10": -0.93, "r²SCAN": -1.09, "PBEsol": -0.95, "LDA": -0.74, "HSE06": -1.15}, "e32_C_per_m2": {"r²SCAN+rVV10": -1.58, "r²SCAN": -1.49, "PBEsol": -1.52, "LDA": -1.52, "HSE06": -1.34}, "e15_C_per_m2": {"r²SCAN+rVV10": 0.01, "r²SCAN": -0.03, "PBEsol": -0.03, "LDA": -0.01, "HSE06": -0.05}, "e24_C_per_m2": {"r²SCAN+rVV10": 0.79, "r²SCAN": 0.79, "PBEsol": 0.77, "LDA": 0.69, "HSE06": 0.7}, "d33_pm_per_V": {"r²SCAN+rVV10": -1.7, "r²SCAN": -0.7, "PBEsol": -1.9, "LDA": -3.5, "HSE06": -0.3}, "d31_pm_per_V": {"r²SCAN+rVV10": -0.7, "r²SCAN": -1.8, "PBEsol": -1.1, "LDA": -0.2, "HSE06": -2.3}, "d32_pm_per_V": {"r²SCAN+rVV10": -3.4, "r²SCAN": -3.2, "PBEsol": -3.2, "LDA": -2.8, "HSE06": -2.7}, "d15_pm_per_V": {"r²SCAN+rVV10": 1.0, "r²SCAN": 0.3, "PBEsol": 0.2, "LDA": 0.0, "HSE06": -0.1}, "d24_pm_per_V": {"r²SCAN+rVV10": 12.2, "r²SCAN": 12.3, "PBEsol": 13.4, "LDA": 10.6, "HSE06": 10.5}, "d33f_pm_per_V": {"r²SCAN+rVV10": -3.06, "r²SCAN": -2.29, "PBEsol": -3.37, "LDA": -4.61, "HSE06": -1.83}, "C11_C22_C33_GPa": {"r²SCAN+rVV10": [326, 378, 378], "r²SCAN": [311, 375, 378], "PBEsol": [311, 364, 362], "LDA": [344, 389, 378], "HSE06": [309, 386, 389]}, "C23_C13_C12_GPa": {"r²SCAN+rVV10": [127, 107, 134], "r²SCAN": [127, 102, 126], "PBEsol": [124, 103, 131], "LDA": [134, 118, 149], "HSE06": [128, 99, 124]}, "C44_C55_C66_GPa": {"r²SCAN+rVV10": [70, 65, 104], "r²SCAN": [70, 62, 99], "PBEsol": [64, 60, 99], "LDA": [67, 65, 108], "HSE06": [72, 62, 99]}, "Hill_bulk_and_shear_moduli_GPa": {"r²SCAN+rVV10": [200, 91], "r²SCAN": [195, 89], "PBEsol": [191, 85], "LDA": [209, 90], "HSE06": [196, 91]}, "gap_eV": {"r²SCAN+rVV10": 4.07, "r²SCAN": 4.08, "PBEsol": 3.59, "LDA": 3.63, "HSE06": 5.21}, "lattice_constants_A": {"r²SCAN+rVV10": [5.269, 5.079, 5.107], "r²SCAN": [5.286, 5.09, 5.119], "PBEsol": [5.254, 5.068, 5.094], "LDA": [5.204, 5.034, 5.055], "HSE06": [5.271, 5.075, 5.105]}, "what_explains_them_in_r²SCAN+rVV10": {"volume_per_cation_site_A3": 34.16, "density_g_per_cm3": 5.93, "by_element": {"Y": {"coordination": 6.7, "bond_A": 2.268, "bader_charge_e": 2.25, "mean_born_charge_e": 4.03, "shift_against_O_pm_per_MV_per_cm": 1.17, "shift_against_O_pm_per_percent_of_strain": -1.19}, "Zr": {"coordination": 6.6, "bond_A": 2.141, "bader_charge_e": 2.69, "mean_born_charge_e": 5.34, "shift_against_O_pm_per_MV_per_cm": 1.17, "shift_against_O_pm_per_percent_of_strain": -0.88}, "Ge": {"coordination": 4.0, "bond_A": 1.806, "bader_charge_e": 2.48, "mean_born_charge_e": 3.98, "shift_against_O_pm_per_MV_per_cm": 0.56, "shift_against_O_pm_per_percent_of_strain": -2.05}, "O": {"coordination": 3.2, "bond_A": 2.125, "bader_charge_e": -1.35, "mean_born_charge_e": -2.65}}, "largest_shear_stress_that_the_held_shape_leaves_GPa": 0.3, "anions'_mean_polar_shift_A": 0.245, "vacancies'_and_guest_anions'_sites": [{"what": "anion vacancy", "bonded_sites": ["Ge", "Zr", "Zr"], "nearest_dopant_A": 2.1}], "effective_polar_frequency_per_cm": 287, "ions'_part_of_the_permittivity_33": {"linear": 26.5, "between fields of ±1 MV/cm": 26.6}, "with_the_ions_clamped": {"e33_C_per_m2": 0.59, "C33_GPa": 426}, "ions'_part_of_e33_C_per_m2": {"linear": -1.76, "between strains of ±0.5%": -1.76}}}, "tetragonal (P4₂/nmc)": {"mean_static_permittivity": {"r²SCAN+rVV10": 34.2, "r²SCAN": 36.9, "PBEsol": 36.5, "LDA": 32.4, "HSE06": 35.5}, "static_permittivity's_principal_values": {"r²SCAN+rVV10": [21.7, 38.3, 42.5], "r²SCAN": [21.4, 42.8, 46.6], "PBEsol": [23.6, 40.6, 45.4], "LDA": [24.0, 34.5, 38.7], "HSE06": [21.4, 41.1, 43.9]}, "mean_optical_permittivity": {"r²SCAN+rVV10": 5.0, "r²SCAN": 4.97, "PBEsol": 5.46, "LDA": 5.45, "HSE06": 4.64}, "Hill_bulk_and_shear_moduli_GPa": {"r²SCAN+rVV10": [201, 72]}, "gap_eV": {"r²SCAN+rVV10": 4.56, "r²SCAN": 4.57, "PBEsol": 4.06, "LDA": 4.07, "HSE06": 5.72}, "lattice_constants_A": {"r²SCAN+rVV10": [5.101, 5.167, 5.101], "r²SCAN": [5.11, 5.192, 5.11], "PBEsol": [5.089, 5.146, 5.089], "LDA": [5.051, 5.089, 5.051], "HSE06": [5.093, 5.168, 5.093]}, "share_of_Hf_and_Zr_with_eight_bonds_of_those_that_vacancies_allow": {"r²SCAN+rVV10": 0.99, "r²SCAN": 0.99, "PBEsol": 0.99, "LDA": 0.99, "HSE06": 0.99}, "what_explains_them_in_r²SCAN+rVV10": {"volume_per_cation_site_A3": 33.61, "density_g_per_cm3": 6.028, "by_element": {"Y": {"coordination": 7.9, "bond_A": 2.32, "bader_charge_e": 2.27, "mean_born_charge_e": 4.01, "shift_against_O_pm_per_MV_per_cm": 1.04}, "Zr": {"coordination": 6.7, "bond_A": 2.154, "bader_charge_e": 2.69, "mean_born_charge_e": 5.4, "shift_against_O_pm_per_MV_per_cm": 1.44}, "Ge": {"coordination": 4.0, "bond_A": 1.787, "bader_charge_e": 2.49, "mean_born_charge_e": 3.82, "shift_against_O_pm_per_MV_per_cm": 0.41}, "O": {"coordination": 3.3, "bond_A": 2.14, "bader_charge_e": -1.35, "mean_born_charge_e": -2.67}}, "largest_shear_stress_that_the_held_shape_leaves_GPa": 0.6, "anions'_mean_tetragonal_shift_along_a_b_c_A": [0.09, 0.22, 0.09], "vacancies'_and_guest_anions'_sites": [{"what": "anion vacancy", "bonded_sites": ["Zr", "Zr", "Zr", "Zr"], "nearest_dopant_A": 4.0}], "effective_polar_frequency_per_cm": 249, "ions'_part_of_the_permittivity_33": {"linear": 35.3, "between fields of ±1 MV/cm": 35.4}}}, "monoclinic (P2₁/c)": {"mean_static_permittivity": {"r²SCAN+rVV10": 19.3, "r²SCAN": 19.7, "PBEsol": 20.1, "LDA": 19.0, "HSE06": 19.1}, "static_permittivity's_principal_values": {"r²SCAN+rVV10": [16.2, 20.1, 21.6], "r²SCAN": [16.7, 20.5, 22.0], "PBEsol": [17.0, 20.9, 22.6], "LDA": [15.9, 19.7, 21.3], "HSE06": [16.4, 19.6, 21.1]}, "mean_optical_permittivity": {"r²SCAN+rVV10": 4.76, "r²SCAN": 4.72, "PBEsol": 5.16, "LDA": 5.16, "HSE06": 4.4}, "Hill_bulk_and_shear_moduli_GPa": {"r²SCAN+rVV10": [170, 84]}, "gap_eV": {"r²SCAN+rVV10": 4.13, "r²SCAN": 4.14, "PBEsol": 3.51, "LDA": 3.52, "HSE06": 5.3}, "lattice_constants_A": {"r²SCAN+rVV10": [5.317, 5.162, 5.229], "r²SCAN": [5.35, 5.183, 5.226], "PBEsol": [5.314, 5.158, 5.213], "LDA": [5.259, 5.116, 5.181], "HSE06": [5.34, 5.177, 5.203]}, "what_explains_them_in_r²SCAN+rVV10": {"angles_deg": [90.0, 90.0, 99.4], "volume_per_cation_site_A3": 35.4, "density_g_per_cm3": 5.723, "by_element": {"Y": {"coordination": 6.6, "bond_A": 2.258, "bader_charge_e": 2.24, "mean_born_charge_e": 3.96, "shift_against_O_pm_per_MV_per_cm": 0.52}, "Zr": {"coordination": 6.6, "bond_A": 2.138, "bader_charge_e": 2.68, "mean_born_charge_e": 5.26, "shift_against_O_pm_per_MV_per_cm": 0.59}, "Ge": {"coordination": 4.7, "bond_A": 1.856, "bader_charge_e": 2.46, "mean_born_charge_e": 3.99, "shift_against_O_pm_per_MV_per_cm": 0.4}, "O": {"coordination": 3.3, "bond_A": 2.129, "bader_charge_e": -1.34, "mean_born_charge_e": -2.61}}, "largest_shear_stress_that_the_held_shape_leaves_GPa": 1.8, "vacancies'_and_guest_anions'_sites": [{"what": "anion vacancy", "bonded_sites": ["Ge", "Zr", "Zr"], "nearest_dopant_A": 2.1}], "effective_polar_frequency_per_cm": 343, "ions'_part_of_the_permittivity_33": {"linear": 15.2, "between fields of ±1 MV/cm": 15.2}}}}, "changes": {"from": "ZrO2, stress-free", "the polar phase's mean static permittivity": {"r²SCAN+rVV10": 1.6, "r²SCAN": 1.4, "PBEsol": 1.8, "LDA": 2.8, "HSE06": 1.2, "methods_agree_on_the_sign": "yes"}, "the polar phase's e33, in C/m²": {"r²SCAN+rVV10": 0.49, "r²SCAN": 0.59, "PBEsol": 0.36, "LDA": 0.15, "HSE06": 0.67, "methods_agree_on_the_sign": "yes"}, "the polar phase's d33 with its plane clamped, in pm/V": {"r²SCAN+rVV10": 1.37, "r²SCAN": 1.61, "PBEsol": 0.92, "LDA": 0.15, "HSE06": 1.73, "methods_agree_on_the_sign": "yes"}, "the tetragonal phase's mean static permittivity": {"r²SCAN+rVV10": -14.5, "r²SCAN": -19.9, "PBEsol": -15.0, "LDA": -7.8, "HSE06": -16.8, "methods_agree_on_the_sign": "yes"}, "the monoclinic phase's mean static permittivity": {"r²SCAN+rVV10": -0.5, "r²SCAN": -0.4, "PBEsol": -0.5, "LDA": -0.5, "HSE06": -0.1, "methods_agree_on_the_sign": "too close to tell"}}, "r²SCAN+rVV10_structure_of_the_polar_phase": {"cell_A": [[10.538, 0.0, 0.0], [0.0, 10.158, 0.0], [0.0, 0.0, 10.213]], "fractional_positions": {"Y": "0.9881 0.9908 0.9982; 0.4882 0.4945 0.5017", "Zr": "0.9844 0.9958 0.4946; 0.0191 0.7664 0.7360; 0.0121 0.7590 0.2539; 0.9929 0.4899 0.0064; 0.9867 0.4885 0.5004; 0.0130 0.2564 0.7411; 0.0176 0.2574 0.2495; 0.7659 0.9910 0.7505; 0.7642 0.9926 0.2475; 0.7361 0.7552 0.0049; 0.7361 0.7617 0.5039; 0.7635 0.4916 0.2489; 0.7300 0.2587 0.9963; 0.7387 0.2586 0.4996; 0.4854 0.9886 0.0027; 0.4876 0.9963 0.5005; 0.5145 0.7561 0.7506; 0.5152 0.7587 0.2525; 0.4827 0.4910 0.0023; 0.5100 0.2563 0.7525; 0.5173 0.2578 0.2522; 0.2681 0.9898 0.7515; 0.2651 0.9916 0.2504; 0.2319 0.7555 0.0023; 0.2377 0.7565 0.4967; 0.2611 0.4893 0.7534; 0.2665 0.4914 0.2519; 0.2328 0.2538 0.0019; 0.2389 0.2586 0.5014", "Ge": "0.7486 0.5009 0.7433", "O": "0.8671 0.8374 0.8646; 0.8856 0.8626 0.6187; 0.8645 0.8597 0.3741; 0.8777 0.8492 0.1271; 0.8367 0.5989 0.6250; 0.9242 0.5976 0.3371; 0.8242 0.5913 0.0731; 0.8533 0.4127 0.8540; 0.8913 0.3463 0.6088; 0.8662 0.3590 0.3664; 0.8875 0.3535 0.1133; 0.9236 0.1007 0.8177; 0.8168 0.0905 0.5699; 0.9319 0.0932 0.3215; 0.8111 0.0951 0.0744; 0.6178 0.8838 0.8754; 0.6368 0.9007 0.6249; 0.6170 0.8890 0.3784; 0.6322 0.8924 0.1257; 0.6800 0.6350 0.8314; 0.5818 0.6658 0.5844; 0.6795 0.6516 0.3346; 0.5716 0.6543 0.0795; 0.5983 0.3801 0.8828; 0.6494 0.3993 0.6415; 0.6223 0.3875 0.3740; 0.6361 0.3918 0.1256; 0.6809 0.1559 0.8222; 0.5669 0.1690 0.5705; 0.6812 0.1535 0.3259; 0.5678 0.1577 0.0729; 0.3648 0.8534 0.8762; 0.3900 0.8590 0.6255; 0.3659 0.8591 0.3755; 0.3855 0.8528 0.1249; 0.4208 0.5970 0.8288; 0.3145 0.6016 0.5887; 0.4251 0.5972 0.3172; 0.3135 0.5891 0.0707; 0.3558 0.3585 0.8766; 0.3784 0.3531 0.6312; 0.3648 0.3534 0.3726; 0.3850 0.3552 0.1253; 0.4332 0.0885 0.8248; 0.3203 0.0905 0.5729; 0.4341 0.0897 0.3210; 0.3193 0.0871 0.0717; 0.1238 0.8816 0.8658; 0.1355 0.8910 0.6225; 0.1146 0.8938 0.3737; 0.1399 0.8844 0.1276; 0.1336 0.6286 0.8367; 0.0686 0.6593 0.5690; 0.1787 0.6557 0.3259; 0.0652 0.6559 0.0819; 0.1035 0.3777 0.8778; 0.1344 0.3949 0.6251; 0.1163 0.3925 0.3762; 0.1343 0.3978 0.1253; 0.1797 0.1503 0.8251; 0.0731 0.1556 0.5729; 0.1833 0.1567 0.3259; 0.0754 0.1622 0.0833"}}, "notes_on_the_results": {"doubts": ["The methods disagree widely on the polar phase's e33, in C/m²: from -1.63 to -0.74."]}, "run_times": ["one phase's search with PET-MAD, and its r²SCAN+rVV10 relaxations in our DFT code, 6 runs (95 atoms): 587 to 1,780 s each on 8 vCPUs (AMD EPYC, Intel Xeon).", "r²SCAN+rVV10 relaxations and responses to fields and strains, for 3 phases, in our DFT code (95 atoms): 7,576 s on 16 vCPUs (Intel Xeon).", "the phases relaxed again in r²SCAN, in our DFT code, with steps from PET-MAD (95 atoms): 252 s on 8 vCPUs (Intel Xeon).", "r²SCAN relaxations and responses to fields and strains, for 3 phases, in our DFT code (95 atoms): 1,442 s on 16 vCPUs (AMD EPYC).", "the phases relaxed again in PBEsol, in our DFT code, with steps from PET-MAD (95 atoms): 172 s on 8 vCPUs (Intel Xeon).", "PBEsol relaxations and responses to fields and strains, for 3 phases, in our DFT code (95 atoms): 1,483 s on 16 vCPUs (AMD EPYC).", "the phases relaxed again in LDA, in our DFT code, with steps from PET-MAD (95 atoms): 347 s on 8 vCPUs (Intel Xeon).", "LDA relaxations and responses to fields and strains, for 3 phases, in our DFT code (95 atoms): 1,323 s on 16 vCPUs (Intel Xeon).", "HSE06 relaxations and responses to fields and strains, for 3 phases, in our DFT code (95 atoms): 16,764 s on 16 vCPUs (Intel Xeon 6975P-C)."]}